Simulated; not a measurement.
{"formula": "Ag2Al2TeS3", "space_group": "C2", "property": "point defect", "of": {"defect": "F on Te's site"}, "method": {"name": "HSE06 supercell at one k-point, with the atoms held where r²SCAN left them after a search in PBEsol, and corrected for its size", "program": "VASP 6.6.1, with our DFT code for the band gap and the permittivities, and pydefect 0.10.1 for the correction"}, "notes": ["Charges from +1 to −3 were calculated, in a supercell of 48 atoms whose images lie 10.7 Å apart. There, at one mean-value k-point, away from Γ, VASP relaxed 20 defect structures with PBEsol, and then, with r²SCAN, the best at each charge that the defect held. A relaxation stops, often at its first step in the second functional, once it is predicted to gain under 4 meV more in the first or 8 meV in the second, and that gain is counted. One that runs out of steps may have up to 50 meV left. The size correction (after Kumagai and Oba) uses a static permittivity of 8.0 to 8.7 by axis.", "Only the nearest neighbours are listed, so longer bonds may be left out.", "The remaining notes are on the crystal's structure and ground state.", "r²SCAN puts Cu's and Ag's filled d levels too high, so such a compound's gap is typically 0.6 to 1.1 eV too narrow, and can close."], "caution": "Some of these results are doubtful; see the notes after them.", "values": {"host_band_gap_eV": 2.6, "stable_charges": [1, -1], "transition_levels": [{"charges": "+1/-1", "above_valence_band_eV": 1.97, "below_conduction_band_eV": 0.63}]}, "structure": {"cell": {"a": 12.043, "b": 5.796, "c": 6.028, "beta": 117.45}, "sites": [["Ag", "4c", 0.1412, 0, 0.8708], ["Al", "4c", 0.1313, 0.544, 0.3967], ["Te", "2a", 0, 0.3008, 0], ["S", "2b", 0, 0.7446, 0.5], ["S", "4c", 0.2496, 0.2874, 0.6989]], "relaxed_in": "r²SCAN", "starting_structure": "a calculated one from the Open Quantum Materials Database"}, "ground_state": {"method": "r²SCAN", "program": "our DFT code", "energy_above_hull_meV_per_atom": 49, "magnetic_order": "none"}, "notes_on_the_results": {"notes": ["VASP then ran HSE06 on five of the defect's structures and on the perfect cell, with the atoms held. Those are the states that were stable in r²SCAN or might become so, and the hybrid hasn't tested any other charge. The valence-band top is the perfect cell's highest level, moved by r²SCAN's step from its k-point to the true top, and the gap of 2.6 eV is HSE06's by our DFT code. These values leave out spin–orbit coupling, which narrows the ground state's gap by 0.05 eV.", "As the Fermi level rises through the gap, the defect's charge goes from +1 to −1. (+1/−1) lies 1.97 eV above the valence-band top and 0.63 eV below the conduction-band bottom. It takes more than one electron at once (negative U), and there the charge 0 lies 0.59 eV higher by a hydrogen-like estimate.", "Counting from the valence-band top, the study from r²SCAN's energies, in the same gap, has (+1/−1) at 1.90 eV.", "At a charge of +1, it has 2 Al at 1.88 Å, where Te had 2 Al at 2.59 Å and 2 Ag at 2.79 Å (of which 2 Ag are now 4.12 Å away), and lies 1.1 Å off the site. At a charge of −1, it has 1 Al at 1.68 Å and 2 Ag at 2.64 to 2.84 Å, where Te had 2 Al at 2.59 Å and 2 Ag at 2.79 Å (of which 1 Al is now 3.44 Å away), and lies 1.2 Å off the site, and 2 Ag atoms have moved 1.5 to 1.7 Å off their sites.", "At a charge of −1 and −3 at least one starting structure didn't settle, or rearranged the whole cell, and is left out.", "HSE06 often makes so wide a gap too narrow, by a few tenths of an eV or, in the widest, by over 2 eV, so levels may lie further from one edge or both than is given, and one just inside the true gap may be missed."], "on_the_method": {"known_error": "Twenty donors' levels were 0.13 eV from measured ones on average, but the eight deeper than 0.1 eV were 0.3 off and the worst 1.2."}}, "run_times": {"this_property": ["Our DFT code, r²SCAN single point (8 atoms, 60 k-points): 9 s on 4 vCPUs (AMD EPYC).", "Our DFT code, HSE06 single point with band energies (8 atoms, 60 k-points, bands at 3 k-points): 64 s on 16 vCPUs (AMD EPYC).", "Our DFT code, r²SCAN single point with band energies (8 atoms, 5×5×5 k-mesh, bands at 4 k-points): 18 s on 4 vCPUs (AMD EPYC).", "Our DFT code, r²SCAN DFPT Γ-point phonons, permittivity and Born charges with their ground state (8 atoms, 96 k-points, further k-points of its own for the field's response): 30 s on 16 vCPUs (AMD EPYC).", "pydefect, finite-size charge corrections, 28 runs: 2 to 4 s each on 4 vCPUs (AMD EPYC), summing to 61 s.", "Its runs, timed or not, include those on the perfect crystal, and the semilocal search for the defect's structures."]}}